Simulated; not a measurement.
{"formula": "RuRh2Ga3", "space_group": "P4/mmm", "property": "phonon-limited electrical resistivity", "method": {"name": "Harmonic phonons and their coupling to the electrons by linear response in r²SCAN, without spin–orbit coupling, and then the Boltzmann equation, whose result our own script scales to the converged plasma energy", "program": "dft", "known_error": "In our tests it gave 0.35 to 1.6 times the measured resistivities of 37 compounds, and typically 0.85 times."}, "notes": ["The mesh of phonons stands for a supercell 12 Å wide. The electrons' smearing of 0.4 eV, with which the phonons were calculated, can hide a weak charge-density wave. For the sums over the Fermi surface, the phonons and their coupling were interpolated onto a much denser mesh.", "The resistivity that is given without an axis is the inverse of the conductivity's mean over directions, the mean free path is a mean too, and the plasma energy a root mean square.", "In our tests on 20 superconductors, λ in r²SCAN was typically 1.5 times the value inferred from experiment."], "caution": "Some of these results are doubtful; see the notes after them.", "values": {"resistivity_300K_microohm_cm": 8.9, "resistivity_by_axis_300K_microohm_cm": {"a": 9.2, "c": 8.4}, "resistivity_rise_300K_percent_per_K": 0.36, "resistivity_77K_microohm_cm": 1.5, "resistivity_of_8nm_wire_along_best_of_three_axes_300K_microohm_cm": 30, "current_weighted_mean_free_path_300K_nm": 22, "drude_lifetime_300K_fs": 24, "electronic_thermal_conductivity_by_wiedemann_franz_300K_W_per_m_K": 83, "plasma_energy_eV": 4.8, "plasma_energy_by_axis_eV": {"a": 4.9, "c": 4.6}, "root_mean_square_fermi_speed_1e6_m_per_s": 0.68, "states_of_both_spins_at_fermi_level_per_eV_per_atom": 0.26, "electron_phonon_coupling_lambda": 0.26, "transport_electron_phonon_coupling": 0.22, "phonon_energy_below_which_half_of_the_transport_coupling_lies_meV": 16, "phonon_energy_below_which_half_of_the_resistivity_at_77K_lies_meV": 13}, "structure": {"cell": {"a": 3.007, "c": 8.947}, "sites": [["Ru", "1a", 0, 0, 0], ["Rh", "2g", 0, 0, 0.3348], ["Ga", "1d", 0.5, 0.5, 0.5], ["Ga", "2h", 0.5, 0.5, 0.1611]], "relaxed_in": "r²SCAN", "starting_structure": "a calculated one from the Open Quantum Materials Database"}, "ground_state": {"method": "r²SCAN", "program": "dft", "energy_above_hull_meV_per_atom": 12, "magnetic_order": "none"}, "notes_on_the_results": {"notes": ["In μΩ cm, the resistivity is 1207 times the transport coupling, λ_tr, over the square of the plasma energy in eV, times 0.96 for how fully 300 K excites the phonons, and times 0.81 for the rest: the current favours the states that scatter least, and the bands change within kT of the Fermi level. The rise with temperature and the value at 77 K are by Ziman's formula, which at 77 K lay 10 to 80% above the full Boltzmann equation in our tests.", "The wire is a square one along c, the best of three directions at right angles, whose walls scatter every electron diffusely. Wires in other directions may differ: in our two tests on cubic metals, they gave up to 7% more in NiAl, and about twice as much in ReO₃.", "The mean free path isn't scaled to the converged plasma energy, and its convergence with the mesh for the Fermi surface wasn't checked. With an eighth of the points on the mesh for the Fermi surface, the resistivity comes out within 1%, and the wire's differs by 1%. The full mesh's density of states is within 3% of the converged one. The phonons' own mesh wasn't refined. At q = (0, 0, 0.5), q = (0.5, 0, 0.5) and q = (0.5, 0.5, 0.5) in the reciprocal axes of the cell that is given, where a distortion would double the primitive cell, the phonons are merely interpolated, so an instability there could be missed.", "The remaining notes are on the crystal's structure and ground state.", "The crystal lies 12 meV per atom above another structure of this formula, one built by analogy with a form of LiRh₂Ga₃, in space group P-3m1."]}, "run_times": {"this_property": ["r²SCAN single point, 2 runs (6 atoms): 7 s (128 k-points) and 16 s (1,024 k-points) on 4 vCPUs (Intel Xeon).", "r²SCAN relaxation (6 atoms, 432 k-points, 4 steps): 8 s on 4 vCPUs (Intel Xeon).", "r²SCAN DFPT electron–phonon coupling with its ground state, Boltzmann resistivity and Eliashberg equations (6 atoms, 432 k-points, 16-point q-mesh, 8,192-point fine k- and q-mesh): 15 min on 60 vCPUs (Intel Xeon).", "Together these used 15 vCPU-hours."]}}